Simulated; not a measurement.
{"formula": "Sr2MgTeO6", "space_group": "C2/m", "property": "dielectric response", "method": {"name": "r²SCAN perturbation theory, at 0 K", "program": "dft", "known_error": "In our tests against measurements, in r²SCAN, electronic permittivities of main-group and closed-shell compounds were typically 4% too high (65 crystals), and static ones under 20 were 4% off (85, mostly measured at room temperature)."}, "notes": ["The indices and the reflectance, at normal incidence, hold well below the gap and above the vibrations, and the polarisability is by Clausius and Mossotti's relation. A single permittivity is a mean over directions, and the single index and the reflectance follow from the mean electronic permittivity. The principal indices are listed lowest first, and the birefringence is their spread.", "Tensors have x along a and y in the plane of a and b, and a Born tensor is that of the atom at its site's listed position, with a row for each direction of the field. An element's sites are numbered in the structure's order.", "The listed frequencies are harmonic, at Γ and transverse, with each degenerate set given once. Stability away from Γ wasn't calculated.", "The values leave out spin–orbit coupling.", "The remaining notes are on the crystal's structure and ground state.", "The gap in r²SCAN is typically 20 to 30% too narrow, by our tests."], "structure": {"cell": {"a": 9.694, "b": 5.596, "c": 5.63, "beta": 125.43}, "sites": [["Sr", "4i", 0.2499, 0, 0.7481], ["Mg", "2a", 0, 0, 0], ["Te", "2d", 0, 0.5, 0.5], ["O", "4i", 0.2594, 0, 0.2133], ["O", "8j", 0.024, 0.2584, 0.2842]], "relaxed_in": "r²SCAN", "starting_structure": "a calculated one from the Materials Project"}, "values": {"static_permittivity": 14.4, "electronic_permittivity": 3.46, "ionic_permittivity": 10.9, "refractive_index": 1.86, "principal_refractive_indices": [1.856, 1.858, 1.864], "birefringence": 0.008, "reflectance_below_the_gap": 0.09, "electronic_polarisability_Å3_per_formula_unit": 13.4, "static_permittivity_tensor": [[14.1, 0, 0.7], [0, 15.8, 0], [0.7, 0, 13.3]], "electronic_permittivity_tensor": [[3.46, 0, -0.01], [0, 3.45, 0], [-0.01, 0, 3.46]], "born_charges_e": [{"site": "Sr", "mean": 2.52, "tensor": [[2.51, 0, 0], [0, 2.51, 0], [-0.08, 0, 2.54]]}, {"site": "Mg", "mean": 2.47, "tensor": [[2.47, 0, -0.14], [0, 2.47, 0], [0.12, 0, 2.49]]}, {"site": "Te", "mean": 4.59, "tensor": [[4.62, 0, -0.01], [0, 4.57, 0], [0, 0, 4.58]]}, {"site": "O1", "mean": -2.01, "tensor": [[-2.21, 0, -0.42], [0, -1.69, 0], [-0.43, 0, -2.14]]}, {"site": "O2", "mean": -2.02, "tensor": [[-1.92, 0.29, 0.25], [0.31, -2.17, -0.33], [0.22, -0.32, -1.97]]}], "infrared_active_frequencies_cm-1": [138, 145, 161, 265, 279, 302, 318, 321, 324, 386, 390, 396, 682, 686, 691], "permittivity_that_each_adds": [2.66, 2.2, 1.6, 0.0, 0.02, 0.24, 1.08, 1.04, 0.83, 0.16, 0.21, 0.3, 0.21, 0.2, 0.19], "other_optical_frequencies_cm-1": [41, 50, 133, 135, 138, 164, 417, 424, 435, 598, 600, 773], "highest_polar_longitudinal_frequency_cm-1": 774}, "ground_state": {"method": "r²SCAN", "program": "dft", "energy_above_hull_meV_per_atom": 0, "magnetic_order": "none"}, "notes_on_the_results": {"notes": ["Of the 10.9 that the ions add to the mean permittivity, 2.66 comes from the vibration at 138 cm⁻¹ (kinetic energy 57% Sr, 23% O and 19% Te), 2.20 from that at 145 cm⁻¹ (58% Sr, 21% O and 20% Te) and 1.60 from that at 161 cm⁻¹ (58% Sr, 22% Te and 18% O). The polar vibrations' mean frequency, weighted by what each adds and taken over inverse squares, is 179 cm⁻¹.", "The lowest optical vibration's kinetic energy is 100% O, and the highest one's 100% O.", "The structure's symmetry forbids piezoelectricity."]}, "run_times": {"this_property": ["r²SCAN DFPT Γ-point phonons, permittivity and Born charges with their ground state (10 atoms, 4×4×4 k-mesh, 4×4×4 k-mesh for the density and further k-points of its own for the field's response): 88 s on 4 vCPUs (Intel Xeon Platinum 8488C)."]}}